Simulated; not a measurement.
{"formula": "In4CrCl6", "space_group": "P4/mnc", "property": "Bader charges", "method": {"name": "r²SCAN+U+rVV10 (U = 1 eV on Cr), with Bader's analysis of the density", "program": "our DFT code", "known_error": "In our tests on over 100 crystals, our DFT code's and VASP's mean charges of an element differed by 0.01 e in the median, and by about 0.3 e at most, in perchlorates, where our DFT code's match a calculation with all the electrons."}, "notes": ["A Bader charge is not an oxidation state: in a salt it's usually smaller, and in an alloy it also counts how the atoms share the space.", "Our own script averages the atoms' charges, and gives any maximum of the density on a bond between two like atoms of a non-metal or metalloid to those atoms.", "The remaining notes are on the crystal's structure and ground state.", "In our tests on five chlorides and bromides, the gap in r²SCAN with a U was up to 1.5 eV too narrow.", "r²SCAN+U+rVV10 can choose the wrong magnetic order, or give one to a crystal that really has none."], "structure": {"cell": {"a": 8.236, "c": 8.715}, "sites": [["In", "8g", 0.1442, 0.6442, 0.25], ["Cr", "2a", 0, 0, 0], ["Cl", "4e", 0, 0, 0.2734], ["Cl", "8h", 0.1492, 0.2806, 0]], "relaxed_in": "r²SCAN+U+rVV10 (U = 1 eV on Cr)", "starting_structure": "a calculated one from the Alexandria database"}, "values": {"mean_charges_e": {"In": 0.78, "Cr": 1.39, "Cl": -0.75}, "mean_basin_volumes_Å3": {"In": 27.5, "Cr": 11.2, "Cl": 29.1}}, "ground_state": {"method": "r²SCAN+U+rVV10", "program": "our DFT code", "energy_above_hull_meV_per_atom": 17, "magnetic_order": "antiferromagnetic"}, "notes_on_the_results": {"notes": ["The remaining notes are on the crystal's structure and ground state.", "The spins lie 7.3 Å or more apart and hardly couple, so they would be paramagnetic at all but the lowest temperatures."]}, "run_times": {"this_property": ["Our DFT code, r²SCAN+U+rVV10 single point with Bader charges (22 atoms, 5×5×5 k-mesh, spin-polarised): 79 s on 16 vCPUs (Intel Xeon)."]}}